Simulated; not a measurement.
{"series": "added N, on bare Nb(110)", "what_changes": "the coverage", "about": "These values are gathered from the members' own records, and the series may have further members that aren't given here. A pair of members is compared in the methods that have both. The methods disagree on it if two put it in opposite orders, each by more than any stated margin, and it's otherwise too close to tell if one is within that margin. Signs are counted likewise. A percentage is null where the mean size is within the margin. Agreement between methods doesn't show that they're right.", "quantities": [{"quantity": "the mean energy of 1/2 N₂(g) → N(surface), in eV", "methods_and_checks": ["r²SCAN+rVV10, on the lowest structures that a search on learned potentials and DFT's relaxations found. A mean or a change counts from the starting surface. RPBE and rev-vdW-DF2 are single points on the r²SCAN+rVV10 structures and lattice, and of those only rev-vdW-DF2 has dispersion. The cell keeps the untreated lattice, so a modified layer can be strained. Energies have no zero-point, thermal or spin–orbit terms, and none is a barrier. Against measurements, r²SCAN+rVV10 overbound atoms on metals by a mean 12% of their bonds (28% for halogens), where RPBE erred by 5%, and its shifts of levels were off by 38%. Both missed our marks."], "members": [{"member": "1.1 per nm², or 1/12 for each (1×1) cell of the unreconstructed face", "note": "The added atoms lie on the surface, and break none of its back bonds.", "r²SCAN+rVV10": -3.19, "RPBE": -2.33, "rev-vdW-DF2": -2.87}, {"member": "3.3 per nm², or 1/4 for each (1×1) cell of the unreconstructed face", "note": "The added atoms lie on the surface, and break none of its back bonds. New bonds among the surface's own atoms: 1 Nb–Nb.", "r²SCAN+rVV10": -3.12, "RPBE": -2.25, "rev-vdW-DF2": -2.82}, {"member": "4.3 per nm², or 1/3 for each (1×1) cell of the unreconstructed face", "note": "Back bonds broken in the cell: 0. Added atoms that lie beneath a neighbour: 1. New bonds among the surface's own atoms: 1 Nb–Nb.", "r²SCAN+rVV10": -3.08, "RPBE": -2.21, "rev-vdW-DF2": -2.78}, {"member": "6.5 per nm², or 1/2 for each (1×1) cell of the unreconstructed face", "note": "Back bonds broken in the cell: 2. Added atoms that lie beneath a neighbour: 0. New bonds among the surface's own atoms: 4 Nb–Nb.", "r²SCAN+rVV10": -2.95, "RPBE": -2.14, "rev-vdW-DF2": -2.68}, {"member": "9.8 per nm², or 3/4 for each (1×1) cell of the unreconstructed face", "note": "Back bonds broken in the cell: 2. Added atoms that lie beneath a neighbour: 3. Atoms other than H, N, O, S and halogens that lie over 1.2 Å from the starting places that they best match: 1 Nb (up to 1.8 Å; 1 lifted by over 1.5 Å, and at most 1.5). New bonds among the surface's own atoms: 1 Nb–Nb.", "r²SCAN+rVV10": -2.91, "RPBE": -2.11, "rev-vdW-DF2": -2.65}, {"member": "13.0 per nm², or 1 for each (1×1) cell of the unreconstructed face", "note": "Back bonds broken in the cell: 4. Added atoms that lie beneath a neighbour: 6. New bonds among the surface's own atoms: 2 Nb–Nb.", "r²SCAN+rVV10": -2.88, "RPBE": -2.06, "rev-vdW-DF2": -2.62}, {"member": "19.6 per nm², or 3/2 for each (1×1) cell of the unreconstructed face", "note": "Back bonds broken in the cell: 0. Added atoms that lie beneath a neighbour: 12. Atoms other than H, N, O, S and halogens that lie over 1.2 Å from the starting places that they best match: 2 Nb (up to 1.3 Å).", "r²SCAN+rVV10": -2.69, "RPBE": -1.94, "rev-vdW-DF2": -2.49}], "agreement": {"margin": 0.03, "all methods": {"on_each_member's_sign": {"agree": 7, "disagree": 0}, "on_each_pair's_order": {"agree": 19, "disagree": 0, "too_close_to_tell": 2}}, "RPBE against r²SCAN+rVV10": {"on_each_member's_sign": {"agree": 7, "disagree": 0}, "on_each_pair's_order": {"agree": 19, "disagree": 0, "too_close_to_tell": 2}, "mean_difference": 0.826, "mean_absolute_difference_as_percent_of_the_mean_size": 27.8, "mean_absolute_difference_in_changes_between_members_as_percent_of_their_mean_size": 25.6}, "rev-vdW-DF2 against r²SCAN+rVV10": {"on_each_member's_sign": {"agree": 7, "disagree": 0}, "on_each_pair's_order": {"agree": 19, "disagree": 0, "too_close_to_tell": 2}, "mean_difference": 0.273, "mean_absolute_difference_as_percent_of_the_mean_size": 9.2, "mean_absolute_difference_in_changes_between_members_as_percent_of_their_mean_size": 22.3}}}, {"quantity": "the change of the work function, in eV", "methods_and_checks": [{"for": ["1.1 per nm², or 1/12 for each (1×1) cell of the unreconstructed face", "3.3 per nm², or 1/4 for each (1×1) cell of the unreconstructed face"], "about": "r²SCAN+rVV10, on the lowest structures that a search on learned potentials and DFT's relaxations found. A mean or a change counts from the starting surface. RPBE and rev-vdW-DF2 are single points on the r²SCAN+rVV10 structures and lattice, and of those only rev-vdW-DF2 has dispersion. The cell keeps the untreated lattice, so a modified layer can be strained. Energies have no zero-point, thermal or spin–orbit terms, and none is a barrier. Against measurements, r²SCAN+rVV10 overbound atoms on metals by a mean 12% of their bonds (28% for halogens), where RPBE erred by 5%, and its shifts of levels were off by 38%. Both missed our marks."}, {"for": ["4.3 per nm², or 1/3 for each (1×1) cell of the unreconstructed face", "6.5 per nm², or 1/2 for each (1×1) cell of the unreconstructed face", "9.8 per nm², or 3/4 for each (1×1) cell of the unreconstructed face", "13.0 per nm², or 1 for each (1×1) cell of the unreconstructed face", "19.6 per nm², or 3/2 for each (1×1) cell of the unreconstructed face"], "about": "r²SCAN+rVV10, on the lowest structures that a search on learned potentials and DFT's relaxations found. A mean or a change counts from the starting surface. RPBE and rev-vdW-DF2 are single points on the r²SCAN+rVV10 structures and lattice, and of those only rev-vdW-DF2 has dispersion. The cell keeps the untreated lattice, so a modified layer can be strained. Energies have no zero-point, thermal or spin–orbit terms, and none is a barrier. Against measurements, r²SCAN+rVV10 overbound atoms on metals by a mean 12% of their bonds (28% for halogens), where RPBE erred by 5%, and its shifts of levels were off by 38%. Both missed our marks. A rebuilt layer's shift of levels depends on the structure that its search ended in, which all the methods share. In 76 such layers a second search moved it by a mean 22% (0.24 eV) in r²SCAN+rVV10, and by up to 2 eV, with a change of sign. It moved 78 plain overlayers' shifts by a mean 4%, and seven of those by 0.05 to 0.5 eV."}], "members": [{"member": "1.1 per nm², or 1/12 for each (1×1) cell of the unreconstructed face", "r²SCAN+rVV10": -0.06, "RPBE": -0.06, "rev-vdW-DF2": -0.05}, {"member": "3.3 per nm², or 1/4 for each (1×1) cell of the unreconstructed face", "r²SCAN+rVV10": -0.3, "RPBE": -0.28, "rev-vdW-DF2": -0.24}, {"member": "4.3 per nm², or 1/3 for each (1×1) cell of the unreconstructed face", "r²SCAN+rVV10": -0.34, "RPBE": -0.33, "rev-vdW-DF2": -0.27}, {"member": "6.5 per nm², or 1/2 for each (1×1) cell of the unreconstructed face", "r²SCAN+rVV10": -0.49, "RPBE": -0.44, "rev-vdW-DF2": -0.34}, {"member": "9.8 per nm², or 3/4 for each (1×1) cell of the unreconstructed face", "r²SCAN+rVV10": -0.87, "RPBE": -0.79, "rev-vdW-DF2": -0.67}, {"member": "13.0 per nm², or 1 for each (1×1) cell of the unreconstructed face", "r²SCAN+rVV10": -0.52, "RPBE": -0.47, "rev-vdW-DF2": -0.37}, {"member": "19.6 per nm², or 3/2 for each (1×1) cell of the unreconstructed face", "r²SCAN+rVV10": 0.03, "RPBE": 0.09, "rev-vdW-DF2": 0.17}], "agreement": {"margin": 0.03, "all methods": {"on_each_member's_sign": {"agree": 6, "disagree": 0, "too_close_to_tell": 1}, "on_each_pair's_order": {"agree": 19, "disagree": 0, "too_close_to_tell": 2}}, "RPBE against r²SCAN+rVV10": {"on_each_member's_sign": {"agree": 6, "disagree": 0, "too_close_to_tell": 1}, "on_each_pair's_order": {"agree": 20, "disagree": 0, "too_close_to_tell": 1}, "mean_difference": 0.0386, "mean_absolute_difference_as_percent_of_the_mean_size": 10.3, "mean_absolute_difference_in_changes_between_members_as_percent_of_their_mean_size": 9.7}, "rev-vdW-DF2 against r²SCAN+rVV10": {"on_each_member's_sign": {"agree": 6, "disagree": 0, "too_close_to_tell": 1}, "on_each_pair's_order": {"agree": 19, "disagree": 0, "too_close_to_tell": 2}, "mean_difference": 0.111, "mean_absolute_difference_as_percent_of_the_mean_size": 29.9, "mean_absolute_difference_in_changes_between_members_as_percent_of_their_mean_size": 21.8}}}, {"quantity": "the energy to take off Nb(g), in eV", "methods_and_checks": ["r²SCAN+rVV10. Each value is one local removal from the lowest structure that a search found, with ligands from within 5 Å. What stays behind was only relaxed, so a value is an upper bound, and can jump by several eV between members with the atom that was within reach and how well its hole heals. All the methods share those structures, so their agreement doesn't make such a jump a trend in etching. None has been checked against a measurement. RPBE and rev-vdW-DF2 are single points on the r²SCAN+rVV10 structures and lattice, and of those only rev-vdW-DF2 has dispersion. The cell keeps the untreated lattice, so a modified layer can be strained. Energies have no zero-point, thermal or spin–orbit terms, and none is a barrier."], "members": [{"member": "1.1 per nm², or 1/12 for each (1×1) cell of the unreconstructed face", "note": "Bonds cut: 7 Nb–Nb and 1 Nb–N.", "r²SCAN+rVV10": 8.49, "RPBE": 7.93, "rev-vdW-DF2": 8.98}, {"member": "3.3 per nm², or 1/4 for each (1×1) cell of the unreconstructed face", "note": "Bonds cut: 7 Nb–Nb and 1 Nb–N.", "r²SCAN+rVV10": 8.15, "RPBE": 7.4, "rev-vdW-DF2": 8.56}, {"member": "4.3 per nm², or 1/3 for each (1×1) cell of the unreconstructed face", "note": "Bonds cut: 7 Nb–Nb and 1 Nb–N.", "r²SCAN+rVV10": 8.11, "RPBE": 7.35, "rev-vdW-DF2": 8.53}, {"member": "6.5 per nm², or 1/2 for each (1×1) cell of the unreconstructed face", "note": "Bonds cut: 6 Nb–Nb and 2 Nb–N.", "r²SCAN+rVV10": 8.43, "RPBE": 7.78, "rev-vdW-DF2": 8.92}, {"member": "9.8 per nm², or 3/4 for each (1×1) cell of the unreconstructed face", "note": "Bonds cut: 7 Nb–Nb and 3 Nb–N.", "r²SCAN+rVV10": 7.35, "RPBE": 6.61, "rev-vdW-DF2": 7.87}, {"member": "13.0 per nm², or 1 for each (1×1) cell of the unreconstructed face", "note": "Bonds cut: 6 Nb–Nb and 2 Nb–N.", "r²SCAN+rVV10": 8.34, "RPBE": 7.77, "rev-vdW-DF2": 8.76}, {"member": "19.6 per nm², or 3/2 for each (1×1) cell of the unreconstructed face", "note": "Bonds cut: 8 Nb–Nb and 3 Nb–N.", "r²SCAN+rVV10": 7.6, "RPBE": 7.11, "rev-vdW-DF2": 8.26}], "agreement": {"margin": 0.03, "all methods": {"on_each_member's_sign": {"agree": 7, "disagree": 0}, "on_each_pair's_order": {"agree": 19, "disagree": 0, "too_close_to_tell": 2}}, "RPBE against r²SCAN+rVV10": {"on_each_member's_sign": {"agree": 7, "disagree": 0}, "on_each_pair's_order": {"agree": 20, "disagree": 0, "too_close_to_tell": 1}, "mean_difference": -0.646, "mean_absolute_difference_as_percent_of_the_mean_size": 8.0, "mean_absolute_difference_in_changes_between_members_as_percent_of_their_mean_size": 25.6}, "rev-vdW-DF2 against r²SCAN+rVV10": {"on_each_member's_sign": {"agree": 7, "disagree": 0}, "on_each_pair's_order": {"agree": 20, "disagree": 0, "too_close_to_tell": 1}, "mean_difference": 0.487, "mean_absolute_difference_as_percent_of_the_mean_size": 6.0, "mean_absolute_difference_in_changes_between_members_as_percent_of_their_mean_size": 19.2}}}]}